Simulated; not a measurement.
{"step": "SiHF3* → SiF3* + H*", "face": "W(110)", "about": "Part of a network of reactions for the thermal atomic layer deposition of W on itself. The slab was cut from the crystal at rev-vdW-DF2's lattice (a = 3.172 Å), and is 6.7 Å thick, with its lowest 50% of atoms held. In rev-vdW-DF2's tests of this slab with Cl, CO and an adatom, a finer k-mesh than the energies' moved an energy of adsorption by up to 0.04 eV (2.1%), a wider cell (where the site was the same) by 0.010 eV (0.5%), and more held layers by 0.02 eV (0.8%), where the percentages are of those energies' mean size.", "method": "Plane-wave PAW DFT in our DFT code. rev-vdW-DF2 made the structures and vibrations, from starts that learned potentials proposed, and r²SCAN+rVV10, optB88-vdW and RPBE are single points on those structures. optB88-vdW is close kin to rev-vdW-DF2, so their agreement shows little, and RPBE has no dispersion, so it binds large fragments too weakly. A star marks what is adsorbed. Each fragment is alone in its cell on a clean face, where a film that grows is crowded and rough. Energies are electronic, with no zero-point energy unless they say so. The slab is W64, with its lowest 32 atoms held, in a cell of 1.14 nm² by 25 Å, with a dipole correction. Its k-mesh is 3×3 for structures and 3×3 for energies, which are extrapolated from a Gaussian smearing of 0.2 eV. Each energy had a search for lower electronic states. rev-vdW-DF2's also tested for a magnet, and the other methods have spin only where it found one. Wavenumbers are with the slab held still, so by the reduced mass the stretch of a bond to one of its atoms is too low, by up to about half where that atom is much the lighter. Reactants and products are each at their lowest found, and apart, from runs that aren't among those timed here. For a metal complex that any cycle doses, a whole silane, H2, O2, O3 and N2O, that is only among the forms in which it lands from the gas. Free molecules and solids were relaxed in rev-vdW-DF2 too, in cells and meshes of their own, and each method has one cutoff for them and the slab. Atoms count as bonded within 1.22 times the sum of their covalent radii plus 0.1 Å, and hollows of different stacking aren't told apart.", "search": "The learned potential PET-MAD began 18 scans and 40 guesses with the bonds half made, and refined the lowest, which it also tried at 24 other places. Another learned potential climbed from 32 copies of the lowest tops. DFT tried 3 of the lowest paths, and a lower one may exist. Moves between sites and conformers are taken to be faster than the step. One calculator jumped between all these structures, which is the likely cause of any warning on its trajectory's energy.", "known_errors": ["Against 15 barriers of small molecules on Ru, Rh, Ir and NiAl, derived from measurements (three are those of functionals that match molecular beams, one of them RPBE), the mean absolute error was 0.41 eV (46% of the mean size) in rev-vdW-DF2, 0.50 (55%) in r²SCAN+rVV10, 0.35 (39%) in optB88-vdW and 0.16 (18%) in RPBE. On average rev-vdW-DF2 put the 7 from the gas 0.56 eV (77%) too low, the 5 splittings on the surface 0.29 eV (31%) too low and the 3 recombinations 0.28 eV (22%) too high. In rev-vdW-DF2, 29 differences between them of over 0.2 eV (0.87 on average) were 58% off, and 86% had the right sign. So rev-vdW-DF2 missed our pass mark (0.2 eV and 25%, with differences under 50% off and 85% right in sign). RPBE met it. Trends between faces are barely tested. No measured case had a halogen, a precursor or a large ligand, or was on Mo or a silicide.", "A random 162 steps were searched again on PET-MAD alone, about three times as hard and from another seed. In rev-vdW-DF2 its top was over 0.1 eV lower (about 14% of a typical barrier) in 24, and that much higher in 11. Only 10 of the lower ones were converged saddles that lead to the products, and those were at most 0.5 eV lower.", "As a test of the program alone, VASP made r²SCAN+rVV10 single points on the same structures for 1099 steps of smaller fragments without spin. Its barriers differed from our DFT code's by a mean 0.004 eV (0.6% of their mean size), and by at most 0.03."], "outcome": "In DFT a rough band between a minimum of the reactants and one of the products showed no saddle above both, so the top is the highest minimum on it.", "top_above_the_reactants_eV": {"rev-vdW-DF2": 0.05, "r²SCAN+rVV10": 0.09, "optB88-vdW": 0.05, "RPBE": -0.04, "range": "0.13 eV, of values near zero (0.04 eV without RPBE)"}, "top_above_the_free_molecule_eV": {"rev-vdW-DF2": -0.17, "r²SCAN+rVV10": -0.24, "optB88-vdW": -0.23, "RPBE": 0.11, "range": "0.35 eV, 187% of their mean size (0.07 eV without RPBE)", "signs": "differ, but only by RPBE's"}, "reaction_energy_eV": {"rev-vdW-DF2": -1.64, "r²SCAN+rVV10": -1.93, "optB88-vdW": -1.51, "RPBE": -1.31, "range": "0.62 eV, 39% of their mean size (0.42 eV without RPBE)", "signs": "agree"}, "rates": {"about": "By transition-state theory, at kT/h over the highest in free energy of the top and the two sides, with no tunnelling, diffusion or count of equivalent paths. Where two fragments meet, a constant is per site, and is to be multiplied by both coverages. The adsorbate's atoms vibrate harmonically on a rigid slab, with imaginary modes and those under 50 cm⁻¹ raised to that, which understates the entropy of what is loosely bound.", "°C": [200, 300, 400], "forward": {"rev-vdW-DF2_zero_point_change_to_the_top_eV": 0.0, "rev-vdW-DF2_prefactor_over_the_top_at_300_°C_per_s": "1.1e+13", "log10_rate_constant_per_s": {"rev-vdW-DF2": [12.4, 12.6, 12.7], "r²SCAN+rVV10": [12.0, 12.3, 12.4], "optB88-vdW": [12.3, 12.5, 12.7], "RPBE": [13.0, 13.1, 13.1], "range": [1.0, 0.8, 0.7], "range_without_RPBE": [0.4, 0.3, 0.3]}}, "backward": {"rev-vdW-DF2_zero_point_change_to_the_top_eV": 0.07, "rev-vdW-DF2_prefactor_over_the_top_at_300_°C_per_s": "6.3e+14", "log10_rate_constant_per_s": {"rev-vdW-DF2": [-4.0, -0.7, 1.7], "r²SCAN+rVV10": [-7.6, -3.6, -0.8], "optB88-vdW": [-2.8, 0.4, 2.6], "RPBE": [0.1, 2.7, 4.6], "range": [7.7, 6.3, 5.4], "range_without_RPBE": [4.8, 4.0, 3.4]}}, "from_the_gas": {"about": "Of an ideal gas that is trapped at every collision, and then either leaves or takes this step, on 15 sites a nm².", "collisions_per_site_and_s_at_10_Pa": [8700.0, 7900.0, 7300.0], "log10_chance_per_collision": {"rev-vdW-DF2": [-1.0, -1.0, -1.0], "r²SCAN+rVV10": [-0.4, -0.5, -0.5], "optB88-vdW": [-0.4, -0.5, -0.6], "RPBE": [-4.3, -3.7, -3.3], "range": [3.9, 3.2, 2.8], "range_without_RPBE": [0.6, 0.5, 0.5]}}}, "in_rev-vdW-DF2": {"apart": {"SiHF3*": "no bond to the slab", "SiF3*": "F to 1 W (×2); Si to 3 W", "H*": "H to 3 W"}, "along_the_path": {"before": {"eV_against_the_top_on_the_structures_mesh": 0.0, "parting_Si2–H3_Å": 1.47, "bonded": "no bond to the slab"}, "top": {"eV_against_the_top_on_the_structures_mesh": 0.0, "parting_Si2–H3_Å": 1.47, "bonded": "no bond to the slab"}, "after": {"eV_against_the_top_on_the_structures_mesh": -1.61, "parting_Si2–H3_Å": 3.0, "bonded": "F to 1 W (×2); Si to 3 W; H to 3 W"}}, "at_the_top": {"bonds_to_the_slab_Å": "none, and the nearest contact is 3.12 Å", "own_bonds_Å": {"F1–Si2": 1.58, "Si2–H3": 1.47, "Si2–F4": 1.58, "Si2–F5": 1.59}, "bader_charge_e": -0.06, "bader_charges_e": {"F1": -0.84, "Si2": 3.15, "H3": -0.65, "F4": -0.84, "F5": -0.87}, "work_function_eV": {"clean": 5.02, "with_it": 5.12}, "largest_move_of_a_slab_atom_Å": 0.01, "wavenumbers_cm-1": "15i 11 19 24 26 67 286 289 397 784 794 803 927 954 2272", "structure_Å": "F1 0.00 0.00 5.12; Si2 1.01 -0.61 4.06; H3 1.64 0.45 3.27; F4 2.09 -1.47 4.83; F5 0.18 -1.60 3.13"}}, "notes": ["SiHF3* is taken as it lands from the gas, with no full bond from its Si to the slab. A form with one may be much lower, and may be the one in which it lands on another face.", "In RPBE the reactant lies above the free molecule at this structure, so that method's rates here mean little.", "In RPBE the top lies below the reactants or the products, so the barrier is only the rise to the higher of those."], "doubts": ["Some of these results are doubtful; see the notes after them."], "notes_on_the_results": {"doubts": ["On PET-MAD the molecule broke as it landed in 20 of 112 tries, so it probably also has a faster way to split than this one."]}, "run_times": ["a search for a fragment's poses with the learned potential PET-MAD (69 atoms): 363 s on 16 vCPUs (Intel Xeon).", "a search for a step's saddles with the learned potential PET-MAD (69 atoms): 855 s on 16 vCPUs (Intel Xeon).", "rev-vdW-DF2 search for a saddle and its ends in our DFT code, with the learned potential PET-MAD choosing the steps, 2 runs (69 atoms): 268 to 3,032 s each on 16 vCPUs (AMD EPYC).", "rev-vdW-DF2 relaxation of a slab in our DFT code (64 atoms): 78 s on 16 vCPUs (Intel Xeon).", "rev-vdW-DF2 single point on a slab in our DFT code, with a search for lower electronic states, 3 runs (64 to 69 atoms): 122 to 322 s each on 16 vCPUs (AMD EPYC, Intel Xeon).", "r²SCAN+rVV10 single point on a slab in our DFT code, with a search for lower electronic states, 2 runs (64 to 69 atoms): 151 to 176 s each on 16 vCPUs (AMD EPYC).", "optB88-vdW single point on a slab in our DFT code, with a search for lower electronic states, 2 runs (64 to 69 atoms): 45 to 47 s each on 16 vCPUs (AMD EPYC).", "RPBE single point on a slab in our DFT code, with a search for lower electronic states, 2 runs (64 to 69 atoms): 29 to 46 s each on 16 vCPUs (AMD EPYC).", "searches for saddles and their ends with a learned potential, and not DFT (69 atoms): 20 s on one shared H100.", "rev-vdW-DF2 force constants of an adsorbate by finite differences in our DFT code (69 atoms): 842 s on 16 vCPUs (AMD EPYC)."]}